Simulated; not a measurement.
{"series": "A free film of hexagonal (P-3m1) La2O3 with (10-10) faces, at its crystal's own lattice, bare", "what_changes": "the thickness", "about": "These values are gathered from the members' own records, and the series may have further members that aren't given here. A pair of members is compared in the methods that have both. The methods disagree on it if two put it in opposite orders, each by more than any stated margin, and it's otherwise too close to tell if one is within that margin. Signs are counted likewise. A percentage is null where the mean size is within the margin. Agreement between methods doesn't show that they're right.", "quantities": [{"quantity": "the mean surface energy of its two faces, in J/m²", "methods_and_checks": ["Single points, in VASP unless another code is named, on r²SCAN+rVV10 structures that the learned potential PET-MAD searched, at 0 K with static nuclei. One-shot HSE06 is HSE06's energy and levels on r²SCAN+rVV10's orbitals, without self-consistency. r²SCAN+rVV10's bare surface energies, as means over Wulff shapes, against 17 measured on oxides, nearly all by calorimetry on powders: 28% off on average (our mark is 25%), and 7 are too large in size; the changes between them are 79% off (mark 50%), and 37 of 49 go the right way. This missed our marks. The measurements disagree too: monoclinic ZrO2 has 3.45 J/m² by its heat of solution (Radha et al., 2009), and 1.93 by that of adsorbing water (Drazin and Castro, 2015). r²SCAN+rVV10's shifts of the outer atoms, against 18 from diffraction on TiO2, Al2O3, MgO and ZnO: 64% off on average (our mark is 40%), and 12 are too large in size; 16 of 18 have the right sign. This missed our marks. A search with twice the effort, from another seed, found a lower form, by over 0.02 J/m², in 0 of 40 bare films that keep their phase. The largest gain was 0.00 J/m², or 0% of their mean surface energy. The records give the forms so found, but a film with no such start may have missed as much."], "members": [{"member": "2 layers", "note": "A film that we count as having left this phase is 0.49 J/m² lower in r²SCAN+rVV10. Any faces with which it leaves its phase are passed over, so its faces needn't be those that it has at other thicknesses.", "r²SCAN+rVV10": 1.566, "r²SCAN": 1.353, "PBEsol": 1.309, "LDA": 1.526, "one-shot HSE06": 1.234, "HSE06": 1.236}, {"member": "3 layers", "r²SCAN+rVV10": 1.666, "r²SCAN": 1.454, "PBEsol": 1.403, "LDA": 1.606, "one-shot HSE06": 1.348, "HSE06": 1.348}, {"member": "4 layers", "note": "A film that we count as having left this phase is 0.11 J/m² lower in r²SCAN+rVV10. Any faces with which it leaves its phase are passed over, so its faces needn't be those that it has at other thicknesses.", "r²SCAN+rVV10": 1.645, "r²SCAN": 1.432, "PBEsol": 1.385, "LDA": 1.589, "one-shot HSE06": 1.328, "HSE06": 1.329}, {"member": "5 layers", "r²SCAN+rVV10": 1.651, "r²SCAN": 1.437, "PBEsol": 1.39, "LDA": 1.593, "one-shot HSE06": 1.334, "HSE06": 1.335, "PBEsol in Quantum ESPRESSO": 1.395}, {"member": "8 layers", "r²SCAN+rVV10": 1.65, "r²SCAN": 1.434, "PBEsol": 1.39, "LDA": 1.596, "one-shot HSE06": 1.332}], "agreement": {"margin": 0.02, "all methods": {"on_each_member's_sign": {"agree": 5, "disagree": 0}, "on_each_pair's_order": {"agree": 4, "disagree": 0, "too_close_to_tell": 6}}, "r²SCAN against r²SCAN+rVV10": {"on_each_member's_sign": {"agree": 5, "disagree": 0}, "on_each_pair's_order": {"agree": 5, "disagree": 0, "too_close_to_tell": 5}, "mean_difference": -0.214, "mean_absolute_difference_as_percent_of_the_mean_size": 13.1, "mean_absolute_difference_in_changes_between_members_as_percent_of_their_mean_size": 4.4}, "PBEsol against r²SCAN+rVV10": {"on_each_member's_sign": {"agree": 5, "disagree": 0}, "on_each_pair's_order": {"agree": 4, "disagree": 0, "too_close_to_tell": 6}, "mean_difference": -0.26, "mean_absolute_difference_as_percent_of_the_mean_size": 15.9, "mean_absolute_difference_in_changes_between_members_as_percent_of_their_mean_size": 6.3}, "LDA against r²SCAN+rVV10": {"on_each_member's_sign": {"agree": 5, "disagree": 0}, "on_each_pair's_order": {"agree": 4, "disagree": 0, "too_close_to_tell": 6}, "mean_difference": -0.0536, "mean_absolute_difference_as_percent_of_the_mean_size": 3.3, "mean_absolute_difference_in_changes_between_members_as_percent_of_their_mean_size": 21.4}, "one-shot HSE06 against r²SCAN+rVV10": {"on_each_member's_sign": {"agree": 5, "disagree": 0}, "on_each_pair's_order": {"agree": 4, "disagree": 0, "too_close_to_tell": 6}, "mean_difference": -0.32, "mean_absolute_difference_as_percent_of_the_mean_size": 19.6, "mean_absolute_difference_in_changes_between_members_as_percent_of_their_mean_size": 15.0}, "HSE06 against r²SCAN+rVV10": {"on_each_member's_sign": {"agree": 4, "disagree": 0}, "on_each_pair's_order": {"agree": 3, "disagree": 0, "too_close_to_tell": 3}, "mean_difference": -0.32, "mean_absolute_difference_as_percent_of_the_mean_size": 19.6, "mean_absolute_difference_in_changes_between_members_as_percent_of_their_mean_size": 14.4}}}, {"quantity": "the film's energy over the compound's usual crystal, in meV per cation", "methods_and_checks": ["Single points, in VASP unless another code is named, on r²SCAN+rVV10 structures that the learned potential PET-MAD searched, at 0 K with static nuclei. One-shot HSE06 is HSE06's energy and levels on r²SCAN+rVV10's orbitals, without self-consistency. r²SCAN+rVV10's bare surface energies, as means over Wulff shapes, against 17 measured on oxides, nearly all by calorimetry on powders: 28% off on average (our mark is 25%), and 7 are too large in size; the changes between them are 79% off (mark 50%), and 37 of 49 go the right way. This missed our marks. The measurements disagree too: monoclinic ZrO2 has 3.45 J/m² by its heat of solution (Radha et al., 2009), and 1.93 by that of adsorbing water (Drazin and Castro, 2015). r²SCAN+rVV10's shifts of the outer atoms, against 18 from diffraction on TiO2, Al2O3, MgO and ZnO: 64% off on average (our mark is 40%), and 12 are too large in size; 16 of 18 have the right sign. This missed our marks. A search with twice the effort, from another seed, found a lower form, by over 0.02 J/m², in 0 of 40 bare films that keep their phase. The largest gain was 0.00 J/m², or 0% of their mean surface energy. The records give the forms so found, but a film with no such start may have missed as much."], "members": [{"member": "2 layers", "note": "A film that we count as having left this phase is 0.49 J/m² lower in r²SCAN+rVV10. Any faces with which it leaves its phase are passed over, so its faces needn't be those that it has at other thicknesses.", "r²SCAN+rVV10": 1166.3, "r²SCAN": 1008.0, "PBEsol": 975.3, "LDA": 1136.9, "one-shot HSE06": 919.4, "HSE06": 920.5}, {"member": "3 layers", "r²SCAN+rVV10": 827.3, "r²SCAN": 722.2, "PBEsol": 696.7, "LDA": 797.8, "one-shot HSE06": 669.4, "HSE06": 669.7}, {"member": "4 layers", "note": "A film that we count as having left this phase is 0.11 J/m² lower in r²SCAN+rVV10. Any faces with which it leaves its phase are passed over, so its faces needn't be those that it has at other thicknesses.", "r²SCAN+rVV10": 612.8, "r²SCAN": 533.3, "PBEsol": 515.9, "LDA": 592.1, "one-shot HSE06": 494.6, "HSE06": 495.1}, {"member": "5 layers", "r²SCAN+rVV10": 492.1, "r²SCAN": 428.3, "PBEsol": 414.1, "LDA": 474.8, "one-shot HSE06": 397.5, "HSE06": 397.9}, {"member": "8 layers", "r²SCAN+rVV10": 307.3, "r²SCAN": 267.1, "PBEsol": 258.9, "LDA": 297.3, "one-shot HSE06": 248.0}], "agreement": {"margin": 3.0, "all methods": {"on_each_member's_sign": {"agree": 5, "disagree": 0}, "on_each_pair's_order": {"agree": 10, "disagree": 0}}, "r²SCAN against r²SCAN+rVV10": {"on_each_member's_sign": {"agree": 5, "disagree": 0}, "on_each_pair's_order": {"agree": 10, "disagree": 0}, "mean_difference": -89.4, "mean_absolute_difference_as_percent_of_the_mean_size": 13.1, "mean_absolute_difference_in_changes_between_members_as_percent_of_their_mean_size": 13.5}, "PBEsol against r²SCAN+rVV10": {"on_each_member's_sign": {"agree": 5, "disagree": 0}, "on_each_pair's_order": {"agree": 10, "disagree": 0}, "mean_difference": -109.0, "mean_absolute_difference_as_percent_of_the_mean_size": 16.0, "mean_absolute_difference_in_changes_between_members_as_percent_of_their_mean_size": 16.5}, "LDA against r²SCAN+rVV10": {"on_each_member's_sign": {"agree": 5, "disagree": 0}, "on_each_pair's_order": {"agree": 10, "disagree": 0}, "mean_difference": -21.4, "mean_absolute_difference_as_percent_of_the_mean_size": 3.1, "mean_absolute_difference_in_changes_between_members_as_percent_of_their_mean_size": 2.5}, "one-shot HSE06 against r²SCAN+rVV10": {"on_each_member's_sign": {"agree": 5, "disagree": 0}, "on_each_pair's_order": {"agree": 10, "disagree": 0}, "mean_difference": -135.0, "mean_absolute_difference_as_percent_of_the_mean_size": 19.9, "mean_absolute_difference_in_changes_between_members_as_percent_of_their_mean_size": 21.4}, "HSE06 against r²SCAN+rVV10": {"on_each_member's_sign": {"agree": 4, "disagree": 0}, "on_each_pair's_order": {"agree": 6, "disagree": 0}, "mean_difference": -154.0, "mean_absolute_difference_as_percent_of_the_mean_size": 19.9, "mean_absolute_difference_in_changes_between_members_as_percent_of_their_mean_size": 22.1}}}, {"quantity": "the film's gap, in eV", "methods_and_checks": ["Single points, in VASP unless another code is named, on r²SCAN+rVV10 structures that the learned potential PET-MAD searched, at 0 K with static nuclei. One-shot HSE06 is HSE06's energy and levels on r²SCAN+rVV10's orbitals, without self-consistency. The crystals' ionisation energies in HSE06, one-shot or self-consistent, against 9 from photoemission on oxides and GaN: 7% off on average (our mark is 10%), and 3 are too large in size; the changes between them are 71% off (mark 50%), and 24 of 27 go the right way. This missed our marks. A search with twice the effort, from another seed, found a lower form, by over 0.02 J/m², in 0 of 40 bare films that keep their phase. The largest gain was 0.00 J/m², or 0% of their mean surface energy. The records give the forms so found, but a film with no such start may have missed as much. One-shot gaps are wider than self-consistent ones by 10% in TiO2, 32% in CeO2, and within 5% of them in our other compounds that had both."], "members": [{"member": "2 layers", "note": "A film that we count as having left this phase is 0.49 J/m² lower in r²SCAN+rVV10. Any faces with which it leaves its phase are passed over, so its faces needn't be those that it has at other thicknesses.", "r²SCAN+rVV10": 3.23, "one-shot HSE06": 4.19, "HSE06": 4.07}, {"member": "3 layers", "r²SCAN+rVV10": 3.2, "one-shot HSE06": 4.19, "HSE06": 4.04}, {"member": "4 layers", "note": "A film that we count as having left this phase is 0.11 J/m² lower in r²SCAN+rVV10. Any faces with which it leaves its phase are passed over, so its faces needn't be those that it has at other thicknesses.", "r²SCAN+rVV10": 3.3, "one-shot HSE06": 4.26, "HSE06": 4.11}, {"member": "5 layers", "r²SCAN+rVV10": 3.29, "one-shot HSE06": 4.26, "HSE06": 4.11}, {"member": "8 layers", "r²SCAN+rVV10": 3.3, "one-shot HSE06": 4.27}], "agreement": {"margin": 0.05, "all methods": {"on_each_member's_sign": {"agree": 5, "disagree": 0}, "on_each_pair's_order": {"agree": 4, "disagree": 0, "too_close_to_tell": 6}}, "one-shot HSE06 against r²SCAN+rVV10": {"on_each_member's_sign": {"agree": 5, "disagree": 0}, "on_each_pair's_order": {"agree": 6, "disagree": 0, "too_close_to_tell": 4}, "mean_difference": 0.97, "mean_absolute_difference_as_percent_of_the_mean_size": 29.7, "mean_absolute_difference_in_changes_between_members_as_percent_of_their_mean_size": 25.9}, "HSE06 against r²SCAN+rVV10": {"on_each_member's_sign": {"agree": 4, "disagree": 0}, "on_each_pair's_order": {"agree": 2, "disagree": 0, "too_close_to_tell": 4}, "mean_difference": 0.828, "mean_absolute_difference_as_percent_of_the_mean_size": 25.4, "mean_absolute_difference_in_changes_between_members_as_percent_of_their_mean_size": 30.6}}}, {"quantity": "the crystal's ionisation energy through the film's faces, as their mean, in eV", "methods_and_checks": ["Single points, in VASP unless another code is named, on r²SCAN+rVV10 structures that the learned potential PET-MAD searched, at 0 K with static nuclei. One-shot HSE06 is HSE06's energy and levels on r²SCAN+rVV10's orbitals, without self-consistency. The crystals' ionisation energies in HSE06, one-shot or self-consistent, against 9 from photoemission on oxides and GaN: 7% off on average (our mark is 10%), and 3 are too large in size; the changes between them are 71% off (mark 50%), and 24 of 27 go the right way. This missed our marks. A search with twice the effort, from another seed, found a lower form, by over 0.02 J/m², in 0 of 40 bare films that keep their phase. The largest gain was 0.00 J/m², or 0% of their mean surface energy. The records give the forms so found, but a film with no such start may have missed as much. One-shot gaps are wider than self-consistent ones by 10% in TiO2, 32% in CeO2, and within 5% of them in our other compounds that had both."], "members": [{"member": "2 layers", "note": "A film that we count as having left this phase is 0.49 J/m² lower in r²SCAN+rVV10. Any faces with which it leaves its phase are passed over, so its faces needn't be those that it has at other thicknesses.", "r²SCAN+rVV10": 5.92, "one-shot HSE06": 6.64, "HSE06": 6.64}, {"member": "3 layers", "r²SCAN+rVV10": 5.48, "one-shot HSE06": 6.2, "HSE06": 6.13}, {"member": "4 layers", "note": "A film that we count as having left this phase is 0.11 J/m² lower in r²SCAN+rVV10. Any faces with which it leaves its phase are passed over, so its faces needn't be those that it has at other thicknesses.", "r²SCAN+rVV10": 5.55, "one-shot HSE06": 6.27, "HSE06": 6.21}, {"member": "5 layers", "r²SCAN+rVV10": 5.66, "one-shot HSE06": 6.38, "HSE06": 6.33}, {"member": "8 layers", "r²SCAN+rVV10": 5.65, "one-shot HSE06": 6.37}], "agreement": {"margin": 0.05, "all methods": {"on_each_member's_sign": {"agree": 5, "disagree": 0}, "on_each_pair's_order": {"agree": 9, "disagree": 0, "too_close_to_tell": 1}}, "one-shot HSE06 against r²SCAN+rVV10": {"on_each_member's_sign": {"agree": 5, "disagree": 0}, "on_each_pair's_order": {"agree": 9, "disagree": 0, "too_close_to_tell": 1}, "mean_difference": 0.72, "mean_absolute_difference_as_percent_of_the_mean_size": 12.7, "mean_absolute_difference_in_changes_between_members_as_percent_of_their_mean_size": 0.0}, "HSE06 against r²SCAN+rVV10": {"on_each_member's_sign": {"agree": 4, "disagree": 0}, "on_each_pair's_order": {"agree": 6, "disagree": 0}, "mean_difference": 0.675, "mean_absolute_difference_as_percent_of_the_mean_size": 11.9, "mean_absolute_difference_in_changes_between_members_as_percent_of_their_mean_size": 15.4}}}, {"quantity": "the mean surface stress, in N/m", "methods_and_checks": ["Single points, in VASP unless another code is named, on r²SCAN+rVV10 structures that the learned potential PET-MAD searched, at 0 K with static nuclei. One-shot HSE06 is HSE06's energy and levels on r²SCAN+rVV10's orbitals, without self-consistency. It hasn't been checked against measurements. A search with twice the effort, from another seed, found a lower form, by over 0.02 J/m², in 0 of 40 bare films that keep their phase. The largest gain was 0.00 J/m², or 0% of their mean surface energy. The records give the forms so found, but a film with no such start may have missed as much."], "members": [{"member": "2 layers", "note": "A film that we count as having left this phase is 0.49 J/m² lower in r²SCAN+rVV10. Any faces with which it leaves its phase are passed over, so its faces needn't be those that it has at other thicknesses.", "r²SCAN+rVV10": 1.31}, {"member": "3 layers", "r²SCAN+rVV10": 1.03}, {"member": "4 layers", "note": "A film that we count as having left this phase is 0.11 J/m² lower in r²SCAN+rVV10. Any faces with which it leaves its phase are passed over, so its faces needn't be those that it has at other thicknesses.", "r²SCAN+rVV10": 1.36}, {"member": "5 layers", "r²SCAN+rVV10": 1.33}, {"member": "8 layers", "r²SCAN+rVV10": 1.4}]}]}